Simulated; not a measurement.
{"formula": "YCdZn", "space_group": "P-62m", "property": "electric field gradients and quadrupole couplings", "method": {"name": "r²SCAN", "program": "dft", "known_error": "In our tests on 74 crystals, 83 quadrupole couplings of various elements lay typically 10% from the measured ones, and within 25% four times in five, though small ones can be far off."}, "notes": ["The gradients are for atoms at rest. Vzz is the tensor's principal value of largest size. A coupling is the size of eQVzz/h, for the isotope's tabulated quadrupole moment Q (Stone, IAEA, INDC(NDS)-0833, 2021). A site's number counts its element's sites in the structure's order."], "caution": "Some of these results are doubtful; see the notes after them.", "values": {"sites": {"Y": {"Vzz_1e21_V_per_m2": -3.59, "asymmetry": 0.85}, "Cd": {"Vzz_1e21_V_per_m2": -5.19, "asymmetry": 0.09}, "Zn1": {"Vzz_1e21_V_per_m2": 1.71, "asymmetry": 0.0, "Vzz_axis": "along c", "isotope": "67Zn", "quadrupole_coupling_size_MHz": 5.05, "highest_NQR_line_MHz": 1.51}, "Zn2": {"Vzz_1e21_V_per_m2": 1.07, "asymmetry": 0.0, "Vzz_axis": "along c", "isotope": "67Zn", "quadrupole_coupling_size_MHz": 3.15, "highest_NQR_line_MHz": 0.944}}}, "structure": {"cell": {"a": 7.525, "c": 4.004}, "sites": [["Y", "3f", 0.4105, 0, 0], ["Cd", "3g", 0.7454, 0, 0.5], ["Zn", "1a", 0, 0, 0], ["Zn", "2d", "1/3", "2/3", 0.5]], "relaxed_in": "r²SCAN", "starting_structure": "a calculated one from the Open Quantum Materials Database"}, "ground_state": {"method": "r²SCAN", "program": "dft", "energy_above_hull_meV_per_atom": 0, "magnetic_order": "none"}, "notes_on_the_results": {"notes": ["At Zn2, a coarser mesh of k-points changes the gradient by 6%.", "At Y and Cd, a coarser mesh of k-points may change the gradient by up to a quarter, or by 0.04 × 10²¹ V/m² where it is small.", "Where the asymmetry is near 1, Vzz's sign and axis say little."]}, "run_times": {"this_property": ["r²SCAN single point with electric field gradients (9 atoms, 2,420 k-points): 24 s on 16 vCPUs (Intel Xeon).", "r²SCAN single point with electric field gradients (9 atoms, 1,296 k-points): 43 s on 4 vCPUs (Intel Xeon).", "Together these used 9.3 vCPU-minutes."]}}